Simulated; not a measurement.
{"series": "Ions by the loss of X from AsHX, in the gas", "what_changes": "the ligand X", "about": "These values are gathered from the members' own records, and the series may have further members that aren't given here. A pair of members is compared in the methods that have both. The methods disagree on it if two put it in opposite orders, each by more than any stated margin, and it's otherwise too close to tell if one is within that margin. Signs are counted likewise. A percentage is null where the mean size is within the margin. Agreement between methods doesn't show that they're right.", "quantities": [{"quantity": "the threshold at 0 K of dissociative attachment, with the electron on what is lost, in eV", "methods_and_checks": ["A threshold is the least energy that an electron has to bring for the parts at rest, with no barrier or resonance calculated, and a negative one means that the step gives out energy. Single points in PySCF, in a triple-zeta basis with diffuse functions (quadruple zeta for CCSD(T)), on ωB97X-D3(BJ) structures, with a shared spin–orbit shift and, unless the value is vertical, zero-point energy. A member may never have been made. Each ion has the lowest form that any start reached. Other isomers weren't searched for, and may lie lower. Thresholds of attachment aren't checked against measurements."], "members": [{"member": "e⁻ + AsH2 → AsH + H⁻ (X = H)", "ωB97M-V": 2.17, "PBE0-D3(BJ)": 2.29, "r²SCAN-D4": 2.26, "B2GP-PLYP-D3(BJ)": 2.34, "CCSD(T)": 2.17}, {"member": "e⁻ + AsHMe → AsH + CH3⁻ (X = Me)", "ωB97M-V": 2.46, "PBE0-D3(BJ)": 2.58, "r²SCAN-D4": 2.5, "B2GP-PLYP-D3(BJ)": 2.48, "CCSD(T)": 2.37}, {"member": "e⁻ + AsHEt → AsH + C2H5⁻ (X = Et)", "ωB97M-V": 2.64, "PBE0-D3(BJ)": 2.76, "r²SCAN-D4": 2.68, "B2GP-PLYP-D3(BJ)": 2.68, "CCSD(T)": 2.56}, {"member": "e⁻ + AsH(iPr) → AsH + iPr⁻ (X = iPr, isopropyl)", "ωB97M-V": 2.58, "PBE0-D3(BJ)": 2.65, "r²SCAN-D4": 2.54, "B2GP-PLYP-D3(BJ)": 2.61, "CCSD(T)": 2.49}, {"member": "e⁻ + AsH(tBu) → AsH + tBu⁻ (X = tBu, tert-butyl)", "ωB97M-V": 2.36, "PBE0-D3(BJ)": 2.39, "r²SCAN-D4": 2.25, "B2GP-PLYP-D3(BJ)": 2.35, "CCSD(T)": 2.23}, {"member": "e⁻ + AsH(CF3) → AsH + CF3⁻ (X = CF3, trifluoromethyl)", "ωB97M-V": 0.74, "PBE0-D3(BJ)": 0.94, "r²SCAN-D4": 0.89, "B2GP-PLYP-D3(BJ)": 0.78, "CCSD(T)": 0.69}, {"member": "e⁻ + AsH(vinyl) → AsH + C2H3⁻ (X = vinyl, vinyl)", "ωB97M-V": 2.32, "PBE0-D3(BJ)": 2.51, "r²SCAN-D4": 2.47, "B2GP-PLYP-D3(BJ)": 2.38, "CCSD(T)": 2.27}, {"member": "e⁻ + AsHPh → AsH + Ph⁻ (X = Ph)", "ωB97M-V": 1.98, "PBE0-D3(BJ)": 2.17, "r²SCAN-D4": 2.11, "B2GP-PLYP-D3(BJ)": 2.01, "CCSD(T)": 1.93}, {"member": "e⁻ + AsH(SiH3) → AsH + SiH3⁻ (X = SiH3, silyl)", "ωB97M-V": 1.17, "PBE0-D3(BJ)": 1.28, "r²SCAN-D4": 1.26, "B2GP-PLYP-D3(BJ)": 1.32, "CCSD(T)": 1.13}, {"member": "e⁻ + AsHF → AsH + F⁻ (X = F)", "ωB97M-V": 0.9, "PBE0-D3(BJ)": 0.92, "r²SCAN-D4": 0.95, "B2GP-PLYP-D3(BJ)": 0.84, "CCSD(T)": 0.83}, {"member": "e⁻ + AsHBr → AsH + Br⁻ (X = Br)", "ωB97M-V": -0.68, "PBE0-D3(BJ)": -0.57, "r²SCAN-D4": -0.61, "B2GP-PLYP-D3(BJ)": -0.66, "CCSD(T)": -0.77}, {"member": "e⁻ + AsHI → AsH + I⁻ (X = I)", "ωB97M-V": -0.95, "PBE0-D3(BJ)": -0.81, "r²SCAN-D4": -0.85, "B2GP-PLYP-D3(BJ)": -0.87, "CCSD(T)": -1.0}, {"member": "e⁻ + AsH(NH2) → AsH + NH2⁻ (X = NH2, amido)", "ωB97M-V": 2.09, "PBE0-D3(BJ)": 2.2, "r²SCAN-D4": 2.12, "B2GP-PLYP-D3(BJ)": 2.06, "CCSD(T)": 1.96}, {"member": "e⁻ + AsH(NMe2) → AsH + NMe2⁻ (X = NMe2, dimethylamido)", "ωB97M-V": 1.88, "PBE0-D3(BJ)": 1.92, "r²SCAN-D4": 1.82, "B2GP-PLYP-D3(BJ)": 1.92, "CCSD(T)": 1.81}, {"member": "e⁻ + AsH(OH) → AsH + OH⁻ (X = OH, hydroxo)", "ωB97M-V": 1.56, "PBE0-D3(BJ)": 1.64, "r²SCAN-D4": 1.62, "B2GP-PLYP-D3(BJ)": 1.51, "CCSD(T)": 1.45}, {"member": "e⁻ + AsH(OMe) → AsH + OCH3⁻ (X = OMe, methoxo)", "ωB97M-V": 1.3, "PBE0-D3(BJ)": 1.29, "r²SCAN-D4": 1.26, "B2GP-PLYP-D3(BJ)": 1.31, "CCSD(T)": 1.25}], "agreement": {"margin": 0.05, "all methods": {"on_each_member's_sign": {"agree": 16, "disagree": 0}, "on_each_pair's_order": {"agree": 112, "disagree": 0, "too_close_to_tell": 8}}, "PBE0-D3(BJ) against ωB97M-V": {"on_each_member's_sign": {"agree": 16, "disagree": 0}, "on_each_pair's_order": {"agree": 116, "disagree": 0, "too_close_to_tell": 4}, "mean_difference": 0.103, "mean_absolute_difference_as_percent_of_the_mean_size": 6.0, "mean_absolute_difference_in_changes_between_members_as_percent_of_their_mean_size": 6.0}, "r²SCAN-D4 against ωB97M-V": {"on_each_member's_sign": {"agree": 16, "disagree": 0}, "on_each_pair's_order": {"agree": 114, "disagree": 0, "too_close_to_tell": 6}, "mean_difference": 0.0469, "mean_absolute_difference_as_percent_of_the_mean_size": 4.5, "mean_absolute_difference_in_changes_between_members_as_percent_of_their_mean_size": 7.4}, "B2GP-PLYP-D3(BJ) against ωB97M-V": {"on_each_member's_sign": {"agree": 16, "disagree": 0}, "on_each_pair's_order": {"agree": 115, "disagree": 0, "too_close_to_tell": 5}, "mean_difference": 0.0338, "mean_absolute_difference_as_percent_of_the_mean_size": 3.0, "mean_absolute_difference_in_changes_between_members_as_percent_of_their_mean_size": 5.8}, "CCSD(T) against ωB97M-V": {"on_each_member's_sign": {"agree": 16, "disagree": 0}, "on_each_pair's_order": {"agree": 118, "disagree": 0, "too_close_to_tell": 2}, "mean_difference": -0.0719, "mean_absolute_difference_as_percent_of_the_mean_size": 4.1, "mean_absolute_difference_in_changes_between_members_as_percent_of_their_mean_size": 3.3}}}, {"quantity": "the threshold at 0 K of dissociative ionisation, in eV", "methods_and_checks": ["A threshold is the least energy that an electron has to bring for the parts at rest, with no barrier or resonance calculated, and a negative one means that the step gives out energy. Single points in PySCF, in a triple-zeta basis with diffuse functions (quadruple zeta for CCSD(T)), on ωB97X-D3(BJ) structures, with a shared spin–orbit shift and, unless the value is vertical, zero-point energy. A member may never have been made. Each ion has the lowest form that any start reached. Other isomers weren't searched for, and may lie lower. The check that follows covers only the members that are marked as within it. On 16 measured thresholds of dissociative ionisation (of halomethanes, three hydrides and three carbonyls), ωB97M-V is off by a mean of 0.25 eV (2.1%), which passes the limit of 3% that was set beforehand, as do its trends."], "members": [{"member": "e⁻ + AsH2 → AsH⁺ + H + 2 e⁻ (X = H)", "ωB97M-V": 12.36, "PBE0-D3(BJ)": 12.51, "r²SCAN-D4": 12.73, "B2GP-PLYP-D3(BJ)": 12.34, "CCSD(T)": 12.45}, {"member": "e⁻ + AsHMe → AsH⁺ + CH3 + 2 e⁻ (X = Me)", "ωB97M-V": 11.95, "PBE0-D3(BJ)": 12.14, "r²SCAN-D4": 12.17, "B2GP-PLYP-D3(BJ)": 11.92, "CCSD(T)": 11.98}, {"member": "e⁻ + AsHEt → AsH⁺ + C2H5 + 2 e⁻ (X = Et)", "ωB97M-V": 11.82, "PBE0-D3(BJ)": 12.0, "r²SCAN-D4": 12.03, "B2GP-PLYP-D3(BJ)": 11.83, "CCSD(T)": 11.88}, {"member": "e⁻ + AsH(iPr) → AsH⁺ + iPr + 2 e⁻ (X = iPr, isopropyl)", "ωB97M-V": 11.72, "PBE0-D3(BJ)": 11.88, "r²SCAN-D4": 11.91, "B2GP-PLYP-D3(BJ)": 11.75, "CCSD(T)": 11.81}, {"member": "e⁻ + AsH(tBu) → AsH⁺ + tBu + 2 e⁻ (X = tBu, tert-butyl)", "ωB97M-V": 11.65, "PBE0-D3(BJ)": 11.77, "r²SCAN-D4": 11.82, "B2GP-PLYP-D3(BJ)": 11.7, "CCSD(T)": 11.76}, {"member": "e⁻ + AsH(CF3) → AsH⁺ + CF3 + 2 e⁻ (X = CF3, trifluoromethyl)", "ωB97M-V": 12.01, "PBE0-D3(BJ)": 12.07, "r²SCAN-D4": 12.19, "B2GP-PLYP-D3(BJ)": 11.92, "CCSD(T)": 12.01}, {"member": "e⁻ + AsH(vinyl) → AsH⁺ + C2H3 + 2 e⁻ (X = vinyl, vinyl)", "ωB97M-V": 12.45, "PBE0-D3(BJ)": 12.66, "r²SCAN-D4": 12.72, "B2GP-PLYP-D3(BJ)": 12.47, "CCSD(T)": 12.49}, {"member": "e⁻ + AsHPh → AsH⁺ + Ph + 2 e⁻ (X = Ph)", "ωB97M-V": 12.53, "PBE0-D3(BJ)": 12.71, "r²SCAN-D4": 12.76, "B2GP-PLYP-D3(BJ)": 12.56, "CCSD(T)": 12.59}, {"member": "e⁻ + AsH(SiH3) → AsH⁺ + SiH3 + 2 e⁻ (X = SiH3, silyl)", "ωB97M-V": 12.05, "PBE0-D3(BJ)": 12.22, "r²SCAN-D4": 12.32, "B2GP-PLYP-D3(BJ)": 12.05, "CCSD(T)": 12.06}, {"member": "e⁻ + AsHF → AsH⁺ + F + 2 e⁻ (X = F)", "ωB97M-V": 13.67, "PBE0-D3(BJ)": 13.77, "r²SCAN-D4": 14.03, "B2GP-PLYP-D3(BJ)": 13.68, "CCSD(T)": 13.73}, {"member": "e⁻ + AsHBr → AsH⁺ + Br + 2 e⁻ (X = Br)", "ωB97M-V": 11.98, "PBE0-D3(BJ)": 12.32, "r²SCAN-D4": 12.51, "B2GP-PLYP-D3(BJ)": 12.06, "CCSD(T)": 12.04}, {"member": "e⁻ + AsHI → AsH⁺ + I + 2 e⁻ (X = I)", "ωB97M-V": 11.41, "PBE0-D3(BJ)": 11.79, "r²SCAN-D4": 11.94, "B2GP-PLYP-D3(BJ)": 11.53, "CCSD(T)": 11.49}, {"member": "e⁻ + AsH(NH2) → AsH⁺ + NH2 + 2 e⁻ (X = NH2, amido)", "ωB97M-V": 12.2, "PBE0-D3(BJ)": 12.37, "r²SCAN-D4": 12.45, "B2GP-PLYP-D3(BJ)": 12.2, "CCSD(T)": 12.23}, {"member": "e⁻ + AsH(NMe2) → AsH⁺ + NMe2 + 2 e⁻ (X = NMe2, dimethylamido)", "ωB97M-V": 11.78, "PBE0-D3(BJ)": 11.95, "r²SCAN-D4": 12.02, "B2GP-PLYP-D3(BJ)": 11.87, "CCSD(T)": 11.88}, {"member": "e⁻ + AsH(OH) → AsH⁺ + OH + 2 e⁻ (X = OH, hydroxo)", "ωB97M-V": 12.7, "PBE0-D3(BJ)": 12.84, "r²SCAN-D4": 13.02, "B2GP-PLYP-D3(BJ)": 12.73, "CCSD(T)": 12.78}, {"member": "e⁻ + AsH(OMe) → AsH⁺ + OCH3 + 2 e⁻ (X = OMe, methoxo)", "ωB97M-V": 12.19, "PBE0-D3(BJ)": 12.3, "r²SCAN-D4": 12.44, "B2GP-PLYP-D3(BJ)": 12.29, "CCSD(T)": 12.34}], "agreement": {"margin": 0.05, "all methods": {"on_each_member's_sign": {"agree": 16, "disagree": 0}, "on_each_pair's_order": {"agree": 102, "disagree": 6, "too_close_to_tell": 12}}, "PBE0-D3(BJ) against ωB97M-V": {"on_each_member's_sign": {"agree": 16, "disagree": 0}, "on_each_pair's_order": {"agree": 109, "disagree": 2, "too_close_to_tell": 9}, "mean_difference": 0.177, "mean_absolute_difference_as_percent_of_the_mean_size": 1.5, "mean_absolute_difference_in_changes_between_members_as_percent_of_their_mean_size": 14.8}, "r²SCAN-D4 against ωB97M-V": {"on_each_member's_sign": {"agree": 16, "disagree": 0}, "on_each_pair's_order": {"agree": 106, "disagree": 4, "too_close_to_tell": 10}, "mean_difference": 0.287, "mean_absolute_difference_as_percent_of_the_mean_size": 2.4, "mean_absolute_difference_in_changes_between_members_as_percent_of_their_mean_size": 20.9}, "B2GP-PLYP-D3(BJ) against ωB97M-V": {"on_each_member's_sign": {"agree": 16, "disagree": 0}, "on_each_pair's_order": {"agree": 109, "disagree": 0, "too_close_to_tell": 11}, "mean_difference": 0.0269, "mean_absolute_difference_as_percent_of_the_mean_size": 0.4, "mean_absolute_difference_in_changes_between_members_as_percent_of_their_mean_size": 10.7}, "CCSD(T) against ωB97M-V": {"on_each_member's_sign": {"agree": 16, "disagree": 0}, "on_each_pair's_order": {"agree": 111, "disagree": 0, "too_close_to_tell": 9}, "mean_difference": 0.0656, "mean_absolute_difference_as_percent_of_the_mean_size": 0.5, "mean_absolute_difference_in_changes_between_members_as_percent_of_their_mean_size": 7.9}}}, {"quantity": "the threshold at 0 K of dissociative attachment, with the electron on what remains, in eV", "methods_and_checks": ["A threshold is the least energy that an electron has to bring for the parts at rest, with no barrier or resonance calculated, and a negative one means that the step gives out energy. Single points in PySCF, in a triple-zeta basis with diffuse functions (quadruple zeta for CCSD(T)), on ωB97X-D3(BJ) structures, with a shared spin–orbit shift and, unless the value is vertical, zero-point energy. A member may never have been made. Each ion has the lowest form that any start reached. Other isomers weren't searched for, and may lie lower. Thresholds of attachment aren't checked against measurements."], "members": [{"member": "e⁻ + AsH2 → AsH⁻ + H (X = H)", "ωB97M-V": 1.89, "PBE0-D3(BJ)": 1.85, "r²SCAN-D4": 1.88, "B2GP-PLYP-D3(BJ)": 1.88, "CCSD(T)": 1.87}, {"member": "e⁻ + AsHMe → AsH⁻ + CH3 (X = Me)", "ωB97M-V": 1.47, "PBE0-D3(BJ)": 1.48, "r²SCAN-D4": 1.32, "B2GP-PLYP-D3(BJ)": 1.46, "CCSD(T)": 1.41}, {"member": "e⁻ + AsHEt → AsH⁻ + C2H5 (X = Et)", "ωB97M-V": 1.35, "PBE0-D3(BJ)": 1.34, "r²SCAN-D4": 1.18, "B2GP-PLYP-D3(BJ)": 1.37, "CCSD(T)": 1.31}, {"member": "e⁻ + AsH(iPr) → AsH⁻ + iPr (X = iPr, isopropyl)", "ωB97M-V": 1.24, "PBE0-D3(BJ)": 1.22, "r²SCAN-D4": 1.06, "B2GP-PLYP-D3(BJ)": 1.29, "CCSD(T)": 1.24}, {"member": "e⁻ + AsH(tBu) → AsH⁻ + tBu (X = tBu, tert-butyl)", "ωB97M-V": 1.17, "PBE0-D3(BJ)": 1.12, "r²SCAN-D4": 0.97, "B2GP-PLYP-D3(BJ)": 1.24, "CCSD(T)": 1.19}, {"member": "e⁻ + AsH(CF3) → AsH⁻ + CF3 (X = CF3, trifluoromethyl)", "ωB97M-V": 1.53, "PBE0-D3(BJ)": 1.41, "r²SCAN-D4": 1.34, "B2GP-PLYP-D3(BJ)": 1.47, "CCSD(T)": 1.44}, {"member": "e⁻ + AsH(vinyl) → AsH⁻ + C2H3 (X = vinyl, vinyl)", "ωB97M-V": 1.97, "PBE0-D3(BJ)": 2.0, "r²SCAN-D4": 1.88, "B2GP-PLYP-D3(BJ)": 2.01, "CCSD(T)": 1.91}, {"member": "e⁻ + AsHPh → AsH⁻ + Ph (X = Ph)", "ωB97M-V": 2.05, "PBE0-D3(BJ)": 2.06, "r²SCAN-D4": 1.91, "B2GP-PLYP-D3(BJ)": 2.1, "CCSD(T)": 2.02}, {"member": "e⁻ + AsH(SiH3) → AsH⁻ + SiH3 (X = SiH3, silyl)", "ωB97M-V": 1.57, "PBE0-D3(BJ)": 1.57, "r²SCAN-D4": 1.47, "B2GP-PLYP-D3(BJ)": 1.59, "CCSD(T)": 1.48}, {"member": "e⁻ + AsHF → AsH⁻ + F (X = F)", "ωB97M-V": 3.19, "PBE0-D3(BJ)": 3.12, "r²SCAN-D4": 3.18, "B2GP-PLYP-D3(BJ)": 3.22, "CCSD(T)": 3.16}, {"member": "e⁻ + AsHBr → AsH⁻ + Br (X = Br)", "ωB97M-V": 1.5, "PBE0-D3(BJ)": 1.66, "r²SCAN-D4": 1.66, "B2GP-PLYP-D3(BJ)": 1.6, "CCSD(T)": 1.47}, {"member": "e⁻ + AsHI → AsH⁻ + I (X = I)", "ωB97M-V": 0.93, "PBE0-D3(BJ)": 1.14, "r²SCAN-D4": 1.1, "B2GP-PLYP-D3(BJ)": 1.07, "CCSD(T)": 0.92}, {"member": "e⁻ + AsH(NH2) → AsH⁻ + NH2 (X = NH2, amido)", "ωB97M-V": 1.72, "PBE0-D3(BJ)": 1.71, "r²SCAN-D4": 1.6, "B2GP-PLYP-D3(BJ)": 1.74, "CCSD(T)": 1.66}, {"member": "e⁻ + AsH(NMe2) → AsH⁻ + NMe2 (X = NMe2, dimethylamido)", "ωB97M-V": 1.3, "PBE0-D3(BJ)": 1.29, "r²SCAN-D4": 1.17, "B2GP-PLYP-D3(BJ)": 1.41, "CCSD(T)": 1.3}, {"member": "e⁻ + AsH(OH) → AsH⁻ + OH (X = OH, hydroxo)", "ωB97M-V": 2.22, "PBE0-D3(BJ)": 2.19, "r²SCAN-D4": 2.18, "B2GP-PLYP-D3(BJ)": 2.27, "CCSD(T)": 2.21}, {"member": "e⁻ + AsH(OMe) → AsH⁻ + OCH3 (X = OMe, methoxo)", "ωB97M-V": 1.71, "PBE0-D3(BJ)": 1.64, "r²SCAN-D4": 1.6, "B2GP-PLYP-D3(BJ)": 1.83, "CCSD(T)": 1.76}], "agreement": {"margin": 0.05, "all methods": {"on_each_member's_sign": {"agree": 16, "disagree": 0}, "on_each_pair's_order": {"agree": 103, "disagree": 6, "too_close_to_tell": 11}}, "PBE0-D3(BJ) against ωB97M-V": {"on_each_member's_sign": {"agree": 16, "disagree": 0}, "on_each_pair's_order": {"agree": 110, "disagree": 2, "too_close_to_tell": 8}, "mean_difference": -0.000625, "mean_absolute_difference_as_percent_of_the_mean_size": 3.2, "mean_absolute_difference_in_changes_between_members_as_percent_of_their_mean_size": 14.8}, "r²SCAN-D4 against ωB97M-V": {"on_each_member's_sign": {"agree": 16, "disagree": 0}, "on_each_pair's_order": {"agree": 106, "disagree": 4, "too_close_to_tell": 10}, "mean_difference": -0.0819, "mean_absolute_difference_as_percent_of_the_mean_size": 7.3, "mean_absolute_difference_in_changes_between_members_as_percent_of_their_mean_size": 21.3}, "B2GP-PLYP-D3(BJ) against ωB97M-V": {"on_each_member's_sign": {"agree": 16, "disagree": 0}, "on_each_pair's_order": {"agree": 110, "disagree": 0, "too_close_to_tell": 10}, "mean_difference": 0.0463, "mean_absolute_difference_as_percent_of_the_mean_size": 3.4, "mean_absolute_difference_in_changes_between_members_as_percent_of_their_mean_size": 10.7}, "CCSD(T) against ωB97M-V": {"on_each_member's_sign": {"agree": 16, "disagree": 0}, "on_each_pair's_order": {"agree": 111, "disagree": 0, "too_close_to_tell": 9}, "mean_difference": -0.0287, "mean_absolute_difference_as_percent_of_the_mean_size": 2.2, "mean_absolute_difference_in_changes_between_members_as_percent_of_their_mean_size": 7.7}}}]}